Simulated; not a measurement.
{"formula": "Gd3NpO4Br4", "space_group": "Amm2", "property": "effective masses", "method": {"name": "r²SCAN+rVV10 without spin–orbit coupling or phonons, as the bare bands' conductivity masses, averaged over each edge's carriers at 300 K", "program": "The DFT code and BoltzTraP2 26.3.1"}, "notes": ["The layers lie in the ab plane.", "A carrier's mass is the harmonic mean over directions.", "The distance to the next band is the least at one k-point, among the states within 0.1 eV of the edge.", "The moments are held in their order, which a real crystal may have lost at 300 K. Another order, even of nearly the same energy, can halve or double a heavy mass.", "Values are capped at 50 mₑ. A heavier mass is only rough, and the interpolation's noise can make it far too light.", "In reality an actinide's 5f bands are much changed by spin–orbit coupling and by correlation, which are left out, so the figures for any edge that is made of them are only a rough guide.", "The remaining notes are on the crystal's structure and ground state.", "A partly filled 5f shell has several states in r²SCAN, and a calculation can end in one that is up to 0.1 eV per atom above the lowest, with another gap and another ranking of the magnetic orders.", "The ground state's moments on neptunium are the spins alone, without the orbital moments that spin–orbit coupling brings. The real moments on neptunium, and their order, may be quite different, or they may vanish.", "r²SCAN puts the filled 5f levels of neptunium too high and the empty ones too low, so the real gap may be much wider than r²SCAN's, as it was by 1.5 to 2 eV in our tests of three dioxides.", "With spin–orbit coupling a gap in r²SCAN+rVV10 is usually too narrow, so it needn't be nearer the real one than the gap without.", "r²SCAN+rVV10 can choose the wrong magnetic order, or give one to a crystal that really has none."], "caution": "Some of these results are doubtful; see the notes after them.", "structure": {"cell": {"a": 3.911, "b": 7.833, "c": 15.884}, "sites": [["Gd", "2a", 0, 0, 0], ["Gd", "4e", 0.5, 0.2508, 0.144], ["Np", "2a", 0, 0, 0.4908], ["O", "2b", 0.5, 0, 0.0729], ["O", "2b", 0.5, 0, 0.5708], ["O", "4d", 0, 0.2507, 0.5718], ["Br", "2a", 0, 0, 0.2455], ["Br", "2a", 0, 0, 0.7418], ["Br", "4e", 0.5, 0.2407, 0.8983]], "relaxed_in": "r²SCAN+rVV10", "starting_structure": "a calculated one, made by putting other elements into a structure from the Materials Project or the Crystallography Open Database and relaxing it with the learned potential PET-OMat"}, "values": {"electron_mass_mₑ": 4.6, "electron_masses_by_direction_mₑ": {"along a": 3.5, "along b": 3.8, "along c": 11}, "electron_mass_within_layers_mₑ": 3.6, "electron_density_of_states_mass_mₑ": 3.4, "effective_density_of_conduction_states_at_300_K_per_cm3": 1.6e+20, "distance_to_the_next_conduction_band_of_its_spin_eV": 0.04, "hole_mass_mₑ": "over 50", "hole_masses_by_direction_mₑ": {"along b": 45, "along a": "over 50", "along c": "over 50"}, "hole_mass_within_layers_mₑ": "over 50", "hole_density_of_states_mass_mₑ": 20, "effective_density_of_valence_states_at_300_K_per_cm3": 2.2e+21, "distance_to_the_next_valence_band_of_its_spin_eV": 0.0}, "ground_state": {"method": "r²SCAN+rVV10", "program": "dft", "energy_above_hull_meV_per_atom": 0, "magnetic_order": "antiferromagnetic"}, "notes_on_the_results": {"notes": ["Holes: 45.0 mₑ along b, 66 along a and 6600 along c, with a harmonic mean of 80. Within the layers the mass runs from 45.0 mₑ along b to 66 along a, with a harmonic mean of 54, or 47.4 with the heavier counted as 50. Their density-of-states mass, with all bands and valleys, is 19.7 mₑ. At the edge's own wavevector, the next band of its spin lies 0.07 eV lower. Among the states within 0.1 eV of the edge, that vertical distance falls to zero.", "The gap of these bands, 1.52 eV, is well under HSE06's, 3.18, so their edges may be other states than the real ones, or have other shapes.", "The magnetic cell is twice as large as the crystal's primitive cell. That folds the bands, so the next band can be the same one, brought from another wavevector.", "The remaining notes are on the crystal's structure and ground state.", "In its magnetic order, a distortion shifts atoms by up to 0.04 Å, which is averaged out in the structure that is given."], "on_the_method": {"known_error": "We have no test on magnets or on bands as narrow as its electrons' and holes', whose masses depend strongly on the functional, and whose real carriers often hop as small polarons."}}, "run_times": {"this_property": ["r²SCAN+rVV10 single point with band energies, 4 runs (24 atoms, 96 k-points, spin-polarised): from 2.8 min (bands at 40 k-points) to 15 min (bands at 320 k-points) on 16 vCPUs, summing to 37 min.", "BoltzTraP2, band interpolation and Boltzmann transport (24 atoms, 52 bands, 131 irreducible k-points): 16 s on 4 vCPUs (AMD EPYC).", "Together these used 9.8 vCPU-hours."]}}